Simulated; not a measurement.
{"formula": "Sr2InNbO6", "space_group": "P2_1/c", "property": "band gap under pressure", "method": {"name": "r²SCAN, from cells of slightly less and more volume with the shape and atoms relaxed, at 0 K", "program": "dft", "known_error": "In our tests of r²SCAN on nine mostly stiff crystals without moments, the gap's dE/d ln V was on average 1.0 eV from the measured one and its dE/dP 7 meV per GPa, though a soft crystal's error per GPa can be many times that."}, "notes": ["The remaining notes are on the crystal's structure and ground state.", "In a wide-gap oxide of Ti, V, Nb, Ta, Mo or W, the gap in r²SCAN is typically 0 to 15% below the measured edge of absorption, by our tests."], "caution": "Some of these results are doubtful; see the notes after them.", "values": {"gap_slope_with_pressure_meV_per_GPa": null, "gap_slope_with_log_volume_eV": null, "least_direct_gap_slope_with_log_volume_eV": null, "hydrostatic_bulk_modulus_GPa": 159}, "structure": {"cell": {"a": 5.734, "b": 5.769, "c": 9.947, "beta": 125.29}, "sites": [["Sr", "4e", 0.2435, 0.0303, 0.7496], ["In", "2a", 0, 0, 0], ["Nb", "2d", 0.5, 0, 0.5], ["O", "4e", 0.1909, 0.206, 0.4646], ["O", "4e", 0.2579, 0.7257, 0.4623], ["O", "4e", 0.33, 0.0162, 0.2605]], "relaxed_in": "r²SCAN", "starting_structure": "a measured one from the Crystallography Open Database"}, "ground_state": {"method": "r²SCAN", "program": "dft", "energy_above_hull_meV_per_atom": 0, "band_gap_eV": 4.22, "magnetic_order": "none"}, "notes_on_the_results": {"notes": ["With 2% less and more volume (steps of 0.02 in ln V), and the shape and atoms relaxed, the pressure changes by +3.32 and −3.03 GPa, which is a bulk modulus of 159 GPa. Each 1% of volume changes a by 0.31%, b by 0.35% and c by 0.33%, and the angles too.", "The r²SCAN gap changes by +95 meV when squeezed and by −108 meV when stretched. Those make no single slope. The squeezed side alone gives a dE/d ln V of −4.77 eV and the stretched side −5.38, and neither counts as a result.", "The least direct gap changes by +69 meV when squeezed and by −127 meV when stretched. Those make no single slope. The squeezed side alone gives a dE/d ln V of −3.46 eV and the stretched side −6.36, and neither counts as a result.", "The remaining notes are on the crystal's structure and ground state.", "Learned potentials relaxed some other structures of this formula and put them higher, and DFT didn't calculate them, so one may still be lower."]}, "run_times": {"this_property": ["r²SCAN relaxation in a fixed cell, 7 runs (20 atoms, 150 k-points): from 11 s (1 step) to 27 s (4 steps) on 16 vCPUs (AMD EPYC), summing to 2.3 min.", "r²SCAN single point with band energies, 3 runs (20 atoms, 36 k-points, bands at 60 k-points): 10 to 11 s each on 16 vCPUs (AMD EPYC), summing to 31 s.", "Together these used 45 vCPU-minutes."]}}